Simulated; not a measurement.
{"formula": "Sr2CrO4", "space_group": "Pnma", "property": "band gap", "method": {"name": "HSE06, without phonons or spin–orbit coupling", "program": "dft", "known_error": "In our tests on 44 magnetic insulators of 3d metals, HSE06 missed the measured gap, mostly an edge of absorption, by 0.7 eV on average, and was usually too wide."}, "notes": ["Excitations within a partly filled d shell can absorb light far below this gap.", "The remaining notes are on the crystal's structure and ground state.", "r²SCAN+U can choose the wrong magnetic order, or give one to a crystal that really has none."], "caution": "The crystal's structure or ground state is in some doubt; see the notes after the results.", "values": {"band_gap_eV": 3.08, "gap_type": "direct", "valence_top_at": "Γ", "conduction_bottom_at": "Γ", "least_direct_gap_eV": 3.08, "sizes_of_the_largest_moments_within_atomic_spheres_μB": {"Cr": 1.49}}, "measured": ["Measured on Sr2CrO4 (I4/mmm): band gap 0.3 eV (film, in-plane optical conductivity)."], "structure": {"cell": {"a": 7.212, "b": 5.728, "c": 10.095}, "sites": [["Sr", "4c", 0.0032, 0.25, 0.1977], ["Sr", "4c", 0.3578, 0.25, 0.9385], ["Cr", "4c", 0.2885, 0.25, 0.5788], ["O", "4c", 0.029, 0.25, 0.9306], ["O", "4c", 0.1799, 0.25, 0.4189], ["O", "8d", 0.1932, 0.501, 0.6525]], "relaxed_in": "r²SCAN+U (U = 1 eV on Cr)", "starting_structure": "a guess, made by putting other elements into another crystal's structure, and relaxing or resizing it with learned potentials"}, "ground_state": {"method": "r²SCAN+U", "program": "dft", "energy_above_hull_meV_per_atom": 27, "band_gap_eV": 1.63, "magnetic_order": "ferromagnetic", "kind_of_order_is_decided_in_this_method": false}, "notes_on_the_results": {"notes": ["Both edges belong to the majority spin.", "The remaining notes are on the crystal's structure and ground state.", "The crystal lies 27 meV per atom above another structure of this formula, a measured one (COD 1539958) in space group Pna2_1.", "The magnetic order is undecided, since the lowest states are too close to rank with confidence.", "The gap depends on the order: in r²SCAN+U and on the same k-points, another state, with opposed spins and no net moment, has a gap that is 0.19 eV wider."]}, "run_times": {"this_property": ["HSE06 single point with band energies (28 atoms, 16 k-points, bands at 5 k-points, spin-polarised): 1.8 min on 16 vCPUs (Intel Xeon)."]}}